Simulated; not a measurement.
{"material": "amorphous SiO₂/largely crystalline HfO₂ with an oxide layer of Al, at 10.9×10¹⁴ cations/cm²", "family": "thinner and thicker dipole layers between amorphous silica and largely crystalline hafnia", "design": {"dopant": "Al", "codopant": null, "share": 50, "cations": 12}, "added_cations_1e14_per_cm2": {"Al": 10.88}, "method": "Learned potentials made this structure. NEP89 quenched the two films, and PET-MAD relaxed them, and then, with every mass set to 25 u, melted the middle of the stack at 5000 K, held it at 3200 K for 4.5 ps, cooled it to 1400 K in 9 ps and then to 100 K, and relaxed it. r²SCAN at 500 eV (PAW, Γ point, dipole correction) then relaxed it for up to 12 steps, towards 0.12 eV/Å. Atoms tagged 0 stayed where the potentials put them, and those tagged 2 moved as one body. The undoped stacks' and crystalline oxides' values were calculated beforehand in the DFT code, with the same PAW files. A threshold shift is the vacuum step of a blank, which is the same stack with a layer of HfO₂, less this stack's. The blank's layer has as many cations as this one. What HSE06 adds to the blank is taken from a blank with eight. No cell was tested for whether bonds still join the silica to the hafnia.", "check_against_measurements": "At this dose the method failed its check. With La, Al and Y, mean shifts from the blank were 0.37 V off, where predicting no shift gives 0.29, though the three came out in the measured order. From the stack with no layer, which wasn't the check's zero, they were 0.20 V off. The measured values were interpolated or scaled from other doses, and the other elements and quantities are unchecked at this one. Measured with Al alone, in other stacks: +40 mV for each 10¹⁴/cm² (Suarez-Segovia et al., IEEE Electron Device Letters), and +0.12 V for 0.56 nm of its oxide (Zheng et al., IEEE Transactions on Electron Devices, 2022).", "limits": "There is no silicon channel, gate metal or fixed charge, and the layer was put at the interface by hand. The potentials have no explicit long-range electrostatics. PET-MAD's energies favour large dipoles more than r²SCAN's do, so it probably exaggerates differences between layers. The slab's free faces can set its gap. The melt's height is fixed by an assumed volume for each oxide, which the added thickness mostly repeats.", "note": "This is one small glass. Its step scatters from glass to glass by 0.6 to 1.2 V, depending on the layer, so only the mean of many is a prediction. A state's shares are as the DFT code divides it among the atoms, and another division would give other shares.", "zero_of_the_shifts": "The blank only adds HfO₂ to HfO₂, which should shift nothing, yet its vacuum step lies 0.41 ± 0.05 V from that of the stack with no layer, for an unknown cause. So the zero of these shifts is unsure by about that much, and those from the blank were mostly more negative than the measured ones.", "threshold_shift_of_all_cells_V": {"mean": 0.295, "standard_error": 0.088, "cells": 125, "mean_from_the_stack_with_no_layer": 0.718}, "r2SCAN": {"vacuum_step_hafnia_less_silica_eV": -0.173, "slab_gap_eV": 3.417, "highest_filled_state_shares": {"Si": 0.0, "O": 0.95, "Hf": 0.03, "Al": 0.02}, "lowest_empty_state_shares": {"Si": 0.41, "O": 0.59, "Hf": 0.0, "Al": 0.0}, "threshold_shift_V": -2.388, "largest_force_left_eV_per_angstrom": 0.094, "dopants": {"Al": {"effective_coordination_number": 4.2, "oxygen_bond_angstrom": 1.803, "share_of_its_oxygens_on_Si": 0.38, "share_of_its_oxygens_on_Hf": 0.38}}, "Si_O_Si_bridges": 42, "oxygens_on_one_Si": 11, "O_O_bonds": 0}, "structure_from_the_learned_potentials": {"cell_angstrom": [10.5, 10.5, 29.0], "elements": "Si O O O O O Si Si Si O O Si O O O O Si O Si O O Si Si O O O Si O O Si O O Si Si O Si O Si O O Si Si Si O O O O O Si O O O O O O O O O Si O O O Si O Si O Si O O O Si O Hf Hf Hf O O O O O O O O O O O O Hf Hf Hf O O Hf Hf Hf O Hf Hf O Hf Hf O O O O O Hf O O O Hf Hf O Hf O O O Hf O Hf O O O O O O O O Hf O O O O O O Hf Hf Hf O Hf O O O O Al Al O O O O O Al O Al O O O O Al Al O Al Al O O O O O Al Al O Al O Al", "tags": "111000101110100101011000000101000111100011001001010100101011011010010101222211222112211111121122212121211122111121112212211112222212212122211122111111111111111111111111111111", "positions_angstrom": [[9.762, 6.487, 10.756], [8.968, 5.536, 9.667], [2.202, 10.124, 15.306], [1.648, 9.165, 5.411], [3.771, 7.743, 5.033], [7.476, 1.032, 5.674], [3.596, 3.093, 14.317], [8.667, 5.42, 8.087], [7.727, 10.192, 13.007], [2.294, 2.823, 13.462], [6.127, 3.805, 10.965], [5.131, 8.196, 5.82], [8.75, 10.482, 11.762], [7.151, 5.95, 7.967], [3.136, 3.356, 6.976], [3.098, 7.476, 12.304], [9.757, 3.975, 6.065], [9.241, 6.134, 12.199], [4.71, 3.02, 6.948], [4.067, 1.625, 15.011], [1.869, 4.327, 9.093], [0.182, 9.459, 6.027], [2.316, 7.725, 5.729], [6.136, 0.165, 7.696], [9.752, 8.157, 5.69], [8.655, 4.036, 7.253], [6.038, 0.501, 6.137], [1.156, 9.586, 12.644], [9.465, 2.635, 5.26], [1.575, 4.672, 10.653], [4.958, 1.707, 6.01], [1.26, 6.576, 5.31], [10.224, 6.617, 5.875], [3.761, 0.035, 14.864], [4.75, 3.664, 13.272], [5.673, 2.569, 10.04], [6.522, 1.26, 16.576], [5.891, 5.716, 6.978], [1.317, 1.88, 8.278], [0.708, 3.971, 6.782], [7.258, 0.441, 8.795], [5.743, 4.588, 12.398], [0.189, 0.71, 8.437], [9.818, 6.382, 7.446], [8.113, 9.741, 9.306], [0.458, 9.828, 7.603], [9.933, 0.17, 5.311], [7.076, 1.703, 9.704], [9.016, 1.282, 6.027], [0.784, 3.481, 11.355], [6.062, 6.858, 5.804], [10.433, 0.228, 9.931], [9.345, 1.273, 7.648], [4.539, 5.926, 7.87], [3.701, 7.261, 9.763], [2.402, 7.455, 7.34], [9.644, 8.117, 10.51], [9.585, 5.311, 5.137], [9.321, 9.676, 10.509], [3.048, 5.038, 11.206], [4.741, 8.423, 7.391], [3.852, 9.737, 10.892], [4.746, 0.19, 11.808], [5.104, 2.772, 8.493], [3.777, 6.498, 11.249], [5.697, 9.625, 5.314], [1.774, 3.389, 7.847], [0.818, 6.112, 10.615], [5.662, 4.224, 6.379], [5.243, 6.038, 11.842], [3.788, 7.325, 8.146], [4.785, 1.609, 10.989], [4.389, 4.59, 23.527], [7.889, 9.842, 23.545], [6.139, 1.925, 22.43], [7.889, 0.81, 22.153], [6.088, 7.494, 20.283], [1.057, 10.191, 17.941], [6.14, 8.548, 23.914], [4.39, 3.336, 21.942], [7.893, 8.591, 21.96], [6.231, 6.622, 16.263], [7.51, 8.949, 15.977], [6.137, 5.737, 23.96], [6.136, 0.491, 23.966], [2.662, 7.493, 19.951], [6.057, 4.865, 20.051], [2.469, 6.304, 18.308], [4.46, 9.02, 19.775], [6.203, 6.33, 18.524], [7.866, 5.075, 18.212], [4.389, 0.809, 22.145], [9.542, 6.236, 18.716], [0.872, 3.688, 19.841], [4.388, 9.844, 23.542], [0.888, 0.81, 22.146], [0.889, 4.591, 23.533], [7.79, 3.691, 19.871], [4.391, 8.589, 21.959], [7.904, 8.932, 19.85], [7.887, 4.589, 23.531], [6.178, 10.041, 20.132], [2.639, 0.494, 23.963], [8.121, 8.716, 13.456], [6.165, 2.221, 20.351], [9.582, 4.759, 20.124], [2.64, 7.179, 22.439], [9.635, 3.298, 23.906], [0.793, 2.266, 18.384], [3.364, 2.848, 18.041], [4.337, 3.697, 19.787], [0.882, 8.89, 19.798], [9.642, 8.55, 23.916], [6.213, 1.044, 18.644], [9.593, 2.209, 20.298], [9.722, 10.03, 19.923], [7.89, 6.065, 22.147], [9.638, 1.928, 22.434], [0.782, 5.177, 18.264], [9.64, 7.181, 22.441], [2.641, 5.738, 23.96], [0.372, 7.773, 18.112], [8.598, 6.25, 14.929], [5.178, 8.161, 18.032], [2.643, 2.196, 20.341], [2.64, 3.298, 23.898], [0.884, 3.337, 21.948], [9.64, 0.493, 23.967], [2.639, 1.927, 22.429], [7.888, 3.338, 21.945], [4.298, 5.334, 18.078], [9.639, 5.738, 23.96], [0.89, 6.062, 22.146], [9.682, 7.468, 20.347], [0.889, 8.588, 21.959], [9.652, 1.07, 18.486], [0.889, 9.844, 23.541], [6.14, 7.18, 22.439], [6.138, 3.296, 23.9], [2.534, 1.106, 18.642], [2.622, 4.764, 20.012], [5.911, 4.096, 15.989], [4.39, 6.063, 22.142], [2.639, 8.55, 23.913], [1.194, 8.806, 16.687], [0.673, 2.778, 12.967], [7.94, 0.759, 14.249], [9.342, 1.082, 16.365], [8.255, 3.513, 15.641], [6.246, 10.35, 12.31], [8.069, 2.421, 18.306], [7.046, 2.981, 16.811], [9.736, 3.603, 13.64], [9.198, 2.192, 14.828], [5.691, 3.075, 18.137], [7.021, 4.873, 13.433], [2.59, 10.008, 20.038], [0.087, 1.321, 13.953], [5.803, 8.341, 16.334], [7.035, 5.274, 15.349], [7.874, 10.336, 18.258], [0.727, 10.166, 14.204], [8.734, 8.063, 14.949], [4.382, 0.22, 18.413], [2.519, 7.652, 16.879], [10.389, 8.879, 15.323], [7.942, 7.548, 18.423], [4.817, 9.506, 15.472], [8.84, 5.122, 13.492], [2.71, 9.128, 12.125], [3.338, 4.06, 15.564], [7.812, 0.189, 16.094], [3.783, 10.387, 13.179], [4.409, 3.846, 16.925]]}, "structure_after_r2SCAN": {"cell_angstrom": [10.5, 10.5, 29.0], "elements": "Si O O O O O Si Si Si O O Si O O O O Si O Si O O Si Si O O O Si O O Si O O Si Si O Si O Si O O Si Si Si O O O O O Si O O O O O O O O O Si O O O Si O Si O Si O O O Si O Hf Hf Hf O O O O O O O O O O O O Hf Hf Hf O O Hf Hf Hf O Hf Hf O Hf Hf O O O O O Hf O O O Hf Hf O Hf O O O Hf O Hf O O O O O O O O Hf O O O O O O Hf Hf Hf O Hf O O O O Al Al O O O O O Al O Al O O O O Al Al O Al Al O O O O O Al Al O Al O Al", "tags": "111000101110100101011000000101000111100011001001010100101011011010010101222211222112211111121122212121211122111121112212211112222212212122211122111111111111111111111111111111", "positions_angstrom": [[9.697, 6.528, 10.729], [8.909, 5.531, 9.675], [1.848, 10.317, 14.946], [1.648, 9.165, 5.411], [3.771, 7.743, 5.033], [7.476, 1.032, 5.674], [3.345, 3.243, 13.997], [8.667, 5.42, 8.087], [7.424, 10.28, 12.772], [2.107, 2.874, 13.083], [6.084, 3.891, 10.877], [5.131, 8.196, 5.82], [8.56, 10.552, 11.627], [7.151, 5.95, 7.967], [3.136, 3.356, 6.976], [2.966, 7.658, 12.235], [9.757, 3.975, 6.065], [9.268, 6.216, 12.208], [4.71, 3.02, 6.948], [3.746, 1.806, 14.765], [1.951, 4.372, 9.052], [0.182, 9.459, 6.027], [2.316, 7.725, 5.729], [6.136, 0.165, 7.696], [9.752, 8.157, 5.69], [8.655, 4.036, 7.253], [6.038, 0.501, 6.137], [0.835, 9.627, 12.297], [9.465, 2.635, 5.26], [1.464, 4.763, 10.549], [4.958, 1.707, 6.01], [1.26, 6.576, 5.31], [10.224, 6.617, 5.875], [3.407, 0.24, 14.561], [4.605, 3.744, 13.051], [5.62, 2.62, 10.022], [6.187, 1.547, 16.196], [5.891, 5.716, 6.978], [1.317, 1.88, 8.278], [0.708, 3.971, 6.782], [7.195, 0.434, 8.844], [5.614, 4.704, 12.254], [0.189, 0.71, 8.437], [9.818, 6.382, 7.446], [8.126, 9.754, 9.228], [0.458, 9.828, 7.603], [9.933, 0.17, 5.311], [6.991, 1.684, 9.763], [9.016, 1.282, 6.027], [0.534, 3.593, 11.106], [6.062, 6.858, 5.804], [10.417, 0.247, 9.929], [9.345, 1.273, 7.648], [4.539, 5.926, 7.87], [3.604, 7.292, 9.738], [2.402, 7.455, 7.34], [9.541, 8.137, 10.46], [9.585, 5.311, 5.137], [9.289, 9.702, 10.489], [2.848, 5.15, 11.283], [4.741, 8.423, 7.391], [3.568, 9.867, 10.619], [4.464, 0.289, 11.567], [5.104, 2.772, 8.493], [3.603, 6.596, 11.24], [5.697, 9.625, 5.314], [1.774, 3.389, 7.847], [0.747, 6.216, 10.435], [5.662, 4.224, 6.379], [5.092, 6.146, 11.724], [3.788, 7.325, 8.146], [4.574, 1.752, 10.878], [4.019, 4.992, 23.127], [7.519, 10.244, 23.145], [5.769, 2.327, 22.03], [7.519, 1.212, 21.753], [5.723, 7.864, 19.901], [0.744, 10.503, 17.554], [5.771, 8.95, 23.515], [4.02, 3.739, 21.542], [7.523, 8.994, 21.56], [5.866, 6.933, 15.915], [7.183, 9.207, 15.68], [5.767, 6.139, 23.56], [5.766, 0.893, 23.566], [2.304, 7.874, 19.541], [5.692, 5.217, 19.656], [2.114, 6.631, 17.93], [4.082, 9.389, 19.402], [5.836, 6.671, 18.171], [7.497, 5.411, 17.794], [4.019, 1.211, 21.745], [9.18, 6.584, 18.316], [0.514, 4.054, 19.436], [4.019, 10.246, 23.142], [0.519, 1.213, 21.746], [0.519, 4.993, 23.133], [7.429, 4.044, 19.465], [4.021, 8.991, 21.559], [7.543, 9.281, 19.464], [7.518, 4.991, 23.131], [5.816, 10.4, 19.74], [2.269, 0.896, 23.563], [7.738, 8.778, 13.203], [5.795, 2.59, 19.95], [9.216, 5.13, 19.718], [2.271, 7.582, 22.04], [9.266, 3.7, 23.506], [0.429, 2.604, 18.0], [2.985, 3.216, 17.653], [3.969, 4.045, 19.396], [0.529, 9.248, 19.41], [9.272, 8.952, 23.516], [5.835, 1.38, 18.264], [9.223, 2.596, 19.9], [9.364, 10.395, 19.533], [7.52, 6.467, 21.747], [9.268, 2.33, 22.034], [0.422, 5.514, 17.858], [9.271, 7.583, 22.041], [2.271, 6.14, 23.56], [0.018, 8.11, 17.724], [8.351, 6.47, 14.826], [4.805, 8.494, 17.669], [2.283, 2.578, 19.94], [2.27, 3.7, 23.498], [0.515, 3.74, 21.549], [9.27, 0.895, 23.567], [2.269, 2.329, 22.029], [7.519, 3.74, 21.545], [3.947, 5.669, 17.673], [9.269, 6.14, 23.561], [0.521, 6.464, 21.746], [9.323, 7.839, 19.94], [0.52, 8.99, 21.559], [9.299, 1.42, 18.137], [0.519, 10.247, 23.141], [5.77, 7.582, 22.039], [5.768, 3.698, 23.5], [2.174, 1.458, 18.254], [2.261, 5.14, 19.616], [5.589, 4.411, 15.617], [4.021, 6.465, 21.742], [2.269, 8.952, 23.513], [0.866, 9.099, 16.332], [0.452, 2.881, 12.707], [7.631, 0.9, 13.956], [9.034, 1.322, 16.037], [7.96, 3.713, 15.258], [5.967, 10.395, 12.019], [7.705, 2.746, 17.916], [6.7, 3.257, 16.404], [9.616, 3.749, 13.476], [8.935, 2.349, 14.519], [5.326, 3.388, 17.734], [6.869, 5.1, 13.243], [2.218, 10.398, 19.678], [-0.209, 1.43, 13.587], [5.47, 8.633, 16.004], [6.715, 5.613, 15.088], [7.512, 10.66, 17.859], [0.394, 10.289, 13.828], [8.414, 8.274, 14.719], [4.01, 0.567, 18.02], [2.172, 7.931, 16.473], [10.048, 9.105, 14.986], [7.571, 7.883, 18.052], [4.485, 9.731, 15.123], [8.69, 5.238, 13.48], [2.444, 9.246, 11.868], [3.019, 4.293, 15.15], [7.487, 0.434, 15.846], [3.447, 10.567, 12.886], [4.067, 4.181, 16.543]]}, "run_times": ["melt and quench of 2 cells with the learned potential PET-MAD, 64 runs (174 atoms): 3,056 to 6,190 s each on 4 vCPUs (AMD EPYC).", "r²SCAN relaxation, 128 runs (174 atoms): 103 to 1,002 s each on 16 vCPUs (AMD EPYC, Intel Xeon).", "HSE06 single point, 4 runs (174 atoms): 357 to 930 s each on 16 vCPUs (AMD EPYC, Intel Xeon)."]}